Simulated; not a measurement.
{"series": "the dangling bond left at site 194 in a stack of amorphous HfO₂ on monolayer MoS₂, and in stacks of the same bonding, by the sheet's metal", "what_changes": "the sheet's metal", "about": "These values are gathered from the members' own records, and the series may have further members that aren't given here. A pair of members is compared in the methods that have both. The methods disagree on it if two put it in opposite orders, each by more than any stated margin, and it's otherwise too close to tell if one is within that margin. Signs are counted likewise. A percentage is null where the mean size is within the margin. Agreement between methods doesn't show that they're right.", "quantities": [{"quantity": "the level +1/0, in eV over the valence edge that each member names", "methods_and_checks": ["Plane-wave PAW DFT, with waves that fade out about a cutoff of 510 eV and end at 561, the one k-point (¼, ¼, ¼) and 0.01 eV of Gaussian smearing. The meta-GGA r²SCAN and the screened hybrid HSE06 each relaxed all the atoms, at a fixed lattice. In this stack r²SCAN has rVV10 and HSE06 has D3(BJ), and the others have no dispersion. In the model that corrects for periodic images, the sheet has its bulk crystal's permittivities over one layer's spacing, and a further 0.6 Å of vacuum, with smoothed edges, parts it from the insulator on each side. That width was fitted to the far atoms' potentials in 58 charged states of such stacks with glasses, and in five with h-BN. Each cell is a periodic stack of 200 to 350 atoms or so, and a charge's images are corrected for in a model of layered dielectrics. Each charge has the lowest form that a search found near that site with the charge kept at the defect. Where a level lies outside the stack's gap, one of its charges is only metastable, and may lie several eV over a form that gives its carrier to the bands. A layer's band edges are calculated apart, in the same functional on a k-mesh, and lined up by the potential at its inner atoms. They are the bulk material's, and lack a thin layer's confinement, though a monolayer's are those of the lone sheet. A crystal's have r²SCAN's shift from spin–orbit coupling, which nothing else has, and a glass's lie in the tails of its bands. Against 10 measured levels of dangling bonds at Si and SiC under SiO₂, HSE06 was 0.58 eV off on average (28% of the gap). That failed our check, as it did no better between like cases than predicting no change. On Si its +1/0 levels were on average 0.31 eV too low (28%), and its 0/−1 levels 0.13 eV too high (12%). On SiC those of a C adatom over a second-layer C, which may not be the measured centre, were 2.01 eV too high (62%). Against 46 measured levels of main-group defects in bulk crystals, placed in the middle of such stacks' channels, HSE06 gave a value for 43, and was 0.13 eV off on average (7% of the gap). That missed our marks, but beat predicting no change between like cases. Against 24 measured levels of transition metals placed likewise, HSE06 was 0.18 eV off on average (13% of the gap). That passed our check. Against 9 measured levels in insulators, which are less surely assigned, HSE06 gave a value for 7, and was 0.54 eV off on average (8% of the insulator's calculated gap), mostly too low. That missed our marks, but beat predicting no change between like cases. Against 36 measured valence offsets at insulators, HSE06 was 0.73 eV off on average (36% of their size), mostly too low. That missed our marks, but beat predicting no change between like cases. HSE06's isotropic hyperfine couplings were a median of 22% from 9 measured ones. That missed our marks, but beat predicting no change between like cases."], "members": [{"member": "Mo: a dangling bond on O, backed by one Hf, 2.0 Å into the amorphous HfO₂ from interface 1, monolayer MoS₂ under amorphous HfO₂ (at H194), from the valence edge of monolayer MoS₂", "note": "In HSE06 these two charges are never the lowest together.", "HSE06": 0.94, "HISS": 1.04, "TASK": 0.27, "r²SCAN": 0.27}, {"member": "W: a dangling bond on O, backed by one Hf, 2.0 Å into the amorphous HfO₂ from interface 1, monolayer WS₂ under amorphous HfO₂ (at H194), from the valence edge of monolayer WS₂", "note": "In HSE06 these two charges are never the lowest together.", "HSE06": 0.47, "HISS": 0.55, "TASK": -0.1, "r²SCAN": -0.11}], "agreement": {"margin": 0.05, "HISS against HSE06": {"on_each_member's_sign": {"agree": 2, "disagree": 0}, "on_each_pair's_order": {"agree": 1, "disagree": 0}, "mean_difference": 0.09, "mean_absolute_difference_as_percent_of_the_mean_size": 12.8, "mean_absolute_difference_in_changes_between_members_as_percent_of_their_mean_size": 4.3}, "TASK against HSE06": {"on_each_member's_sign": {"agree": 1, "disagree": 1}, "on_each_pair's_order": {"agree": 1, "disagree": 0}, "mean_difference": -0.62, "mean_absolute_difference_as_percent_of_the_mean_size": 87.9, "mean_absolute_difference_in_changes_between_members_as_percent_of_their_mean_size": 21.3}, "r²SCAN against HSE06": {"on_each_member's_sign": {"agree": 1, "disagree": 1}, "on_each_pair's_order": {"agree": 1, "disagree": 0}, "mean_difference": -0.625, "mean_absolute_difference_as_percent_of_the_mean_size": 88.7, "mean_absolute_difference_in_changes_between_members_as_percent_of_their_mean_size": 19.1}}}, {"quantity": "the level +1/−1, in eV over the valence edge that each member names", "methods_and_checks": ["Plane-wave PAW DFT, with waves that fade out about a cutoff of 510 eV and end at 561, the one k-point (¼, ¼, ¼) and 0.01 eV of Gaussian smearing. The meta-GGA r²SCAN and the screened hybrid HSE06 each relaxed all the atoms, at a fixed lattice. In this stack r²SCAN has rVV10 and HSE06 has D3(BJ), and the others have no dispersion. In the model that corrects for periodic images, the sheet has its bulk crystal's permittivities over one layer's spacing, and a further 0.6 Å of vacuum, with smoothed edges, parts it from the insulator on each side. That width was fitted to the far atoms' potentials in 58 charged states of such stacks with glasses, and in five with h-BN. Each cell is a periodic stack of 200 to 350 atoms or so, and a charge's images are corrected for in a model of layered dielectrics. Each charge has the lowest form that a search found near that site with the charge kept at the defect. Where a level lies outside the stack's gap, one of its charges is only metastable, and may lie several eV over a form that gives its carrier to the bands. A layer's band edges are calculated apart, in the same functional on a k-mesh, and lined up by the potential at its inner atoms. They are the bulk material's, and lack a thin layer's confinement, though a monolayer's are those of the lone sheet. A crystal's have r²SCAN's shift from spin–orbit coupling, which nothing else has, and a glass's lie in the tails of its bands. Against 10 measured levels of dangling bonds at Si and SiC under SiO₂, HSE06 was 0.58 eV off on average (28% of the gap). That failed our check, as it did no better between like cases than predicting no change. On Si its +1/0 levels were on average 0.31 eV too low (28%), and its 0/−1 levels 0.13 eV too high (12%). On SiC those of a C adatom over a second-layer C, which may not be the measured centre, were 2.01 eV too high (62%). Against 46 measured levels of main-group defects in bulk crystals, placed in the middle of such stacks' channels, HSE06 gave a value for 43, and was 0.13 eV off on average (7% of the gap). That missed our marks, but beat predicting no change between like cases. Against 24 measured levels of transition metals placed likewise, HSE06 was 0.18 eV off on average (13% of the gap). That passed our check. Against 9 measured levels in insulators, which are less surely assigned, HSE06 gave a value for 7, and was 0.54 eV off on average (8% of the insulator's calculated gap), mostly too low. That missed our marks, but beat predicting no change between like cases. Against 36 measured valence offsets at insulators, HSE06 was 0.73 eV off on average (36% of their size), mostly too low. That missed our marks, but beat predicting no change between like cases. HSE06's isotropic hyperfine couplings were a median of 22% from 9 measured ones. That missed our marks, but beat predicting no change between like cases."], "members": [{"member": "Mo: a dangling bond on O, backed by one Hf, 2.0 Å into the amorphous HfO₂ from interface 1, monolayer MoS₂ under amorphous HfO₂ (at H194), from the valence edge of monolayer MoS₂", "HSE06": 0.89, "HISS": 1.02, "TASK": 0.38, "r²SCAN": 0.42}, {"member": "W: a dangling bond on O, backed by one Hf, 2.0 Å into the amorphous HfO₂ from interface 1, monolayer WS₂ under amorphous HfO₂ (at H194), from the valence edge of monolayer WS₂", "HSE06": 0.44, "HISS": 0.55, "TASK": 0.02, "r²SCAN": 0.05}], "agreement": {"margin": 0.05, "HISS against HSE06": {"on_each_member's_sign": {"agree": 2, "disagree": 0}, "on_each_pair's_order": {"agree": 1, "disagree": 0}, "mean_difference": 0.12, "mean_absolute_difference_as_percent_of_the_mean_size": 18.0, "mean_absolute_difference_in_changes_between_members_as_percent_of_their_mean_size": 4.4}, "TASK against HSE06": {"on_each_member's_sign": {"agree": 1, "disagree": 0, "too_close_to_tell": 1}, "on_each_pair's_order": {"agree": 1, "disagree": 0}, "mean_difference": -0.465, "mean_absolute_difference_as_percent_of_the_mean_size": 69.9, "mean_absolute_difference_in_changes_between_members_as_percent_of_their_mean_size": 20.0}, "r²SCAN against HSE06": {"on_each_member's_sign": {"agree": 1, "disagree": 0, "too_close_to_tell": 1}, "on_each_pair's_order": {"agree": 1, "disagree": 0}, "mean_difference": -0.43, "mean_absolute_difference_as_percent_of_the_mean_size": 64.7, "mean_absolute_difference_in_changes_between_members_as_percent_of_their_mean_size": 17.8}}}, {"quantity": "the level 0/−1, in eV over the valence edge that each member names", "methods_and_checks": ["Plane-wave PAW DFT, with waves that fade out about a cutoff of 510 eV and end at 561, the one k-point (¼, ¼, ¼) and 0.01 eV of Gaussian smearing. The meta-GGA r²SCAN and the screened hybrid HSE06 each relaxed all the atoms, at a fixed lattice. In this stack r²SCAN has rVV10 and HSE06 has D3(BJ), and the others have no dispersion. In the model that corrects for periodic images, the sheet has its bulk crystal's permittivities over one layer's spacing, and a further 0.6 Å of vacuum, with smoothed edges, parts it from the insulator on each side. That width was fitted to the far atoms' potentials in 58 charged states of such stacks with glasses, and in five with h-BN. Each cell is a periodic stack of 200 to 350 atoms or so, and a charge's images are corrected for in a model of layered dielectrics. Each charge has the lowest form that a search found near that site with the charge kept at the defect. Where a level lies outside the stack's gap, one of its charges is only metastable, and may lie several eV over a form that gives its carrier to the bands. A layer's band edges are calculated apart, in the same functional on a k-mesh, and lined up by the potential at its inner atoms. They are the bulk material's, and lack a thin layer's confinement, though a monolayer's are those of the lone sheet. A crystal's have r²SCAN's shift from spin–orbit coupling, which nothing else has, and a glass's lie in the tails of its bands. Against 10 measured levels of dangling bonds at Si and SiC under SiO₂, HSE06 was 0.58 eV off on average (28% of the gap). That failed our check, as it did no better between like cases than predicting no change. On Si its +1/0 levels were on average 0.31 eV too low (28%), and its 0/−1 levels 0.13 eV too high (12%). On SiC those of a C adatom over a second-layer C, which may not be the measured centre, were 2.01 eV too high (62%). Against 46 measured levels of main-group defects in bulk crystals, placed in the middle of such stacks' channels, HSE06 gave a value for 43, and was 0.13 eV off on average (7% of the gap). That missed our marks, but beat predicting no change between like cases. Against 24 measured levels of transition metals placed likewise, HSE06 was 0.18 eV off on average (13% of the gap). That passed our check. Against 9 measured levels in insulators, which are less surely assigned, HSE06 gave a value for 7, and was 0.54 eV off on average (8% of the insulator's calculated gap), mostly too low. That missed our marks, but beat predicting no change between like cases. Against 36 measured valence offsets at insulators, HSE06 was 0.73 eV off on average (36% of their size), mostly too low. That missed our marks, but beat predicting no change between like cases. HSE06's isotropic hyperfine couplings were a median of 22% from 9 measured ones. That missed our marks, but beat predicting no change between like cases."], "members": [{"member": "Mo: a dangling bond on O, backed by one Hf, 2.0 Å into the amorphous HfO₂ from interface 1, monolayer MoS₂ under amorphous HfO₂ (at H194), from the valence edge of monolayer MoS₂", "note": "In HSE06 these two charges are never the lowest together.", "HSE06": 0.84, "HISS": 1.0, "TASK": 0.49, "r²SCAN": 0.58}, {"member": "W: a dangling bond on O, backed by one Hf, 2.0 Å into the amorphous HfO₂ from interface 1, monolayer WS₂ under amorphous HfO₂ (at H194), from the valence edge of monolayer WS₂", "note": "In HSE06 these two charges are never the lowest together.", "HSE06": 0.41, "HISS": 0.55, "TASK": 0.14, "r²SCAN": 0.21}], "agreement": {"margin": 0.05, "HISS against HSE06": {"on_each_member's_sign": {"agree": 2, "disagree": 0}, "on_each_pair's_order": {"agree": 1, "disagree": 0}, "mean_difference": 0.15, "mean_absolute_difference_as_percent_of_the_mean_size": 24.0, "mean_absolute_difference_in_changes_between_members_as_percent_of_their_mean_size": 4.7}, "TASK against HSE06": {"on_each_member's_sign": {"agree": 2, "disagree": 0}, "on_each_pair's_order": {"agree": 1, "disagree": 0}, "mean_difference": -0.31, "mean_absolute_difference_as_percent_of_the_mean_size": 49.6, "mean_absolute_difference_in_changes_between_members_as_percent_of_their_mean_size": 18.6}, "r²SCAN against HSE06": {"on_each_member's_sign": {"agree": 2, "disagree": 0}, "on_each_pair's_order": {"agree": 1, "disagree": 0}, "mean_difference": -0.23, "mean_absolute_difference_as_percent_of_the_mean_size": 36.8, "mean_absolute_difference_in_changes_between_members_as_percent_of_their_mean_size": 14.0}}}, {"quantity": "the formation energy of charge +1, in eV, from the site with its H, with atoms exchanged with their elements and the Fermi level at the valence edge that each member names", "methods_and_checks": ["Plane-wave PAW DFT, with waves that fade out about a cutoff of 510 eV and end at 561, the one k-point (¼, ¼, ¼) and 0.01 eV of Gaussian smearing. The meta-GGA r²SCAN and the screened hybrid HSE06 each relaxed all the atoms, at a fixed lattice. In this stack r²SCAN has rVV10 and HSE06 has D3(BJ), and the others have no dispersion. In the model that corrects for periodic images, the sheet has its bulk crystal's permittivities over one layer's spacing, and a further 0.6 Å of vacuum, with smoothed edges, parts it from the insulator on each side. That width was fitted to the far atoms' potentials in 58 charged states of such stacks with glasses, and in five with h-BN. Each cell is a periodic stack of 200 to 350 atoms or so, and a charge's images are corrected for in a model of layered dielectrics. Each charge has the lowest form that a search found near that site with the charge kept at the defect. Where a level lies outside the stack's gap, one of its charges is only metastable, and may lie several eV over a form that gives its carrier to the bands. A layer's band edges are calculated apart, in the same functional on a k-mesh, and lined up by the potential at its inner atoms. They are the bulk material's, and lack a thin layer's confinement, though a monolayer's are those of the lone sheet. A crystal's have r²SCAN's shift from spin–orbit coupling, which nothing else has, and a glass's lie in the tails of its bands. Against 10 measured levels of dangling bonds at Si and SiC under SiO₂, HSE06 was 0.58 eV off on average (28% of the gap). That failed our check, as it did no better between like cases than predicting no change. On Si its +1/0 levels were on average 0.31 eV too low (28%), and its 0/−1 levels 0.13 eV too high (12%). On SiC those of a C adatom over a second-layer C, which may not be the measured centre, were 2.01 eV too high (62%). Against 46 measured levels of main-group defects in bulk crystals, placed in the middle of such stacks' channels, HSE06 gave a value for 43, and was 0.13 eV off on average (7% of the gap). That missed our marks, but beat predicting no change between like cases. Against 24 measured levels of transition metals placed likewise, HSE06 was 0.18 eV off on average (13% of the gap). That passed our check. Against 9 measured levels in insulators, which are less surely assigned, HSE06 gave a value for 7, and was 0.54 eV off on average (8% of the insulator's calculated gap), mostly too low. That missed our marks, but beat predicting no change between like cases. Against 36 measured valence offsets at insulators, HSE06 was 0.73 eV off on average (36% of their size), mostly too low. That missed our marks, but beat predicting no change between like cases. HSE06's isotropic hyperfine couplings were a median of 22% from 9 measured ones. That missed our marks, but beat predicting no change between like cases."], "members": [{"member": "Mo: a dangling bond on O, backed by one Hf, 2.0 Å into the amorphous HfO₂ from interface 1, monolayer MoS₂ under amorphous HfO₂ (at H194), from the valence edge of monolayer MoS₂", "HSE06": 2.13, "HISS": 2.04, "r²SCAN": 2.45}, {"member": "W: a dangling bond on O, backed by one Hf, 2.0 Å into the amorphous HfO₂ from interface 1, monolayer WS₂ under amorphous HfO₂ (at H194), from the valence edge of monolayer WS₂", "HSE06": 2.58, "HISS": 2.52, "r²SCAN": 2.82}], "agreement": {"margin": 0.05, "all methods": {"on_each_member's_sign": {"agree": 2, "disagree": 0}, "on_each_pair's_order": {"agree": 1, "disagree": 0}}, "HISS against HSE06": {"on_each_member's_sign": {"agree": 2, "disagree": 0}, "on_each_pair's_order": {"agree": 1, "disagree": 0}, "mean_difference": -0.075, "mean_absolute_difference_as_percent_of_the_mean_size": 3.2, "mean_absolute_difference_in_changes_between_members_as_percent_of_their_mean_size": 6.7}, "r²SCAN against HSE06": {"on_each_member's_sign": {"agree": 2, "disagree": 0}, "on_each_pair's_order": {"agree": 1, "disagree": 0}, "mean_difference": 0.28, "mean_absolute_difference_as_percent_of_the_mean_size": 11.9, "mean_absolute_difference_in_changes_between_members_as_percent_of_their_mean_size": 17.8}}}, {"quantity": "the formation energy of charge 0, in eV, from the site with its H, with atoms exchanged with their elements", "methods_and_checks": ["Plane-wave PAW DFT, with waves that fade out about a cutoff of 510 eV and end at 561, the one k-point (¼, ¼, ¼) and 0.01 eV of Gaussian smearing. The meta-GGA r²SCAN and the screened hybrid HSE06 each relaxed all the atoms, at a fixed lattice. In this stack r²SCAN has rVV10 and HSE06 has D3(BJ), and the others have no dispersion. In the model that corrects for periodic images, the sheet has its bulk crystal's permittivities over one layer's spacing, and a further 0.6 Å of vacuum, with smoothed edges, parts it from the insulator on each side. That width was fitted to the far atoms' potentials in 58 charged states of such stacks with glasses, and in five with h-BN. Each cell is a periodic stack of 200 to 350 atoms or so, and a charge's images are corrected for in a model of layered dielectrics. Each charge has the lowest form that a search found near that site with the charge kept at the defect. Where a level lies outside the stack's gap, one of its charges is only metastable, and may lie several eV over a form that gives its carrier to the bands. A layer's band edges are calculated apart, in the same functional on a k-mesh, and lined up by the potential at its inner atoms. They are the bulk material's, and lack a thin layer's confinement, though a monolayer's are those of the lone sheet. A crystal's have r²SCAN's shift from spin–orbit coupling, which nothing else has, and a glass's lie in the tails of its bands. Against 10 measured levels of dangling bonds at Si and SiC under SiO₂, HSE06 was 0.58 eV off on average (28% of the gap). That failed our check, as it did no better between like cases than predicting no change. On Si its +1/0 levels were on average 0.31 eV too low (28%), and its 0/−1 levels 0.13 eV too high (12%). On SiC those of a C adatom over a second-layer C, which may not be the measured centre, were 2.01 eV too high (62%). Against 46 measured levels of main-group defects in bulk crystals, placed in the middle of such stacks' channels, HSE06 gave a value for 43, and was 0.13 eV off on average (7% of the gap). That missed our marks, but beat predicting no change between like cases. Against 24 measured levels of transition metals placed likewise, HSE06 was 0.18 eV off on average (13% of the gap). That passed our check. Against 9 measured levels in insulators, which are less surely assigned, HSE06 gave a value for 7, and was 0.54 eV off on average (8% of the insulator's calculated gap), mostly too low. That missed our marks, but beat predicting no change between like cases. Against 36 measured valence offsets at insulators, HSE06 was 0.73 eV off on average (36% of their size), mostly too low. That missed our marks, but beat predicting no change between like cases. HSE06's isotropic hyperfine couplings were a median of 22% from 9 measured ones. That missed our marks, but beat predicting no change between like cases."], "members": [{"member": "Mo: a dangling bond on O, backed by one Hf, 2.0 Å into the amorphous HfO₂ from interface 1, monolayer MoS₂ under amorphous HfO₂ (at H194), from the valence edge of monolayer MoS₂", "HSE06": 3.06, "HISS": 3.07, "r²SCAN": 2.72}, {"member": "W: a dangling bond on O, backed by one Hf, 2.0 Å into the amorphous HfO₂ from interface 1, monolayer WS₂ under amorphous HfO₂ (at H194), from the valence edge of monolayer WS₂", "HSE06": 3.06, "HISS": 3.06, "r²SCAN": 2.71}], "agreement": {"margin": 0.05, "all methods": {"on_each_member's_sign": {"agree": 2, "disagree": 0}, "on_each_pair's_order": {"agree": 0, "disagree": 0, "too_close_to_tell": 1}}, "HISS against HSE06": {"on_each_member's_sign": {"agree": 2, "disagree": 0}, "on_each_pair's_order": {"agree": 0, "disagree": 0, "too_close_to_tell": 1}, "mean_difference": 0.005, "mean_absolute_difference_as_percent_of_the_mean_size": 0.2, "mean_absolute_difference_in_changes_between_members_as_percent_of_their_mean_size": null}, "r²SCAN against HSE06": {"on_each_member's_sign": {"agree": 2, "disagree": 0}, "on_each_pair's_order": {"agree": 0, "disagree": 0, "too_close_to_tell": 1}, "mean_difference": -0.345, "mean_absolute_difference_as_percent_of_the_mean_size": 11.3, "mean_absolute_difference_in_changes_between_members_as_percent_of_their_mean_size": null}}}, {"quantity": "the formation energy of charge −1, in eV, from the site with its H, with atoms exchanged with their elements and the Fermi level at the valence edge that each member names", "methods_and_checks": ["Plane-wave PAW DFT, with waves that fade out about a cutoff of 510 eV and end at 561, the one k-point (¼, ¼, ¼) and 0.01 eV of Gaussian smearing. The meta-GGA r²SCAN and the screened hybrid HSE06 each relaxed all the atoms, at a fixed lattice. In this stack r²SCAN has rVV10 and HSE06 has D3(BJ), and the others have no dispersion. In the model that corrects for periodic images, the sheet has its bulk crystal's permittivities over one layer's spacing, and a further 0.6 Å of vacuum, with smoothed edges, parts it from the insulator on each side. That width was fitted to the far atoms' potentials in 58 charged states of such stacks with glasses, and in five with h-BN. Each cell is a periodic stack of 200 to 350 atoms or so, and a charge's images are corrected for in a model of layered dielectrics. Each charge has the lowest form that a search found near that site with the charge kept at the defect. Where a level lies outside the stack's gap, one of its charges is only metastable, and may lie several eV over a form that gives its carrier to the bands. A layer's band edges are calculated apart, in the same functional on a k-mesh, and lined up by the potential at its inner atoms. They are the bulk material's, and lack a thin layer's confinement, though a monolayer's are those of the lone sheet. A crystal's have r²SCAN's shift from spin–orbit coupling, which nothing else has, and a glass's lie in the tails of its bands. Against 10 measured levels of dangling bonds at Si and SiC under SiO₂, HSE06 was 0.58 eV off on average (28% of the gap). That failed our check, as it did no better between like cases than predicting no change. On Si its +1/0 levels were on average 0.31 eV too low (28%), and its 0/−1 levels 0.13 eV too high (12%). On SiC those of a C adatom over a second-layer C, which may not be the measured centre, were 2.01 eV too high (62%). Against 46 measured levels of main-group defects in bulk crystals, placed in the middle of such stacks' channels, HSE06 gave a value for 43, and was 0.13 eV off on average (7% of the gap). That missed our marks, but beat predicting no change between like cases. Against 24 measured levels of transition metals placed likewise, HSE06 was 0.18 eV off on average (13% of the gap). That passed our check. Against 9 measured levels in insulators, which are less surely assigned, HSE06 gave a value for 7, and was 0.54 eV off on average (8% of the insulator's calculated gap), mostly too low. That missed our marks, but beat predicting no change between like cases. Against 36 measured valence offsets at insulators, HSE06 was 0.73 eV off on average (36% of their size), mostly too low. That missed our marks, but beat predicting no change between like cases. HSE06's isotropic hyperfine couplings were a median of 22% from 9 measured ones. That missed our marks, but beat predicting no change between like cases."], "members": [{"member": "Mo: a dangling bond on O, backed by one Hf, 2.0 Å into the amorphous HfO₂ from interface 1, monolayer MoS₂ under amorphous HfO₂ (at H194), from the valence edge of monolayer MoS₂", "HSE06": 3.9, "HISS": 4.07, "r²SCAN": 3.3}, {"member": "W: a dangling bond on O, backed by one Hf, 2.0 Å into the amorphous HfO₂ from interface 1, monolayer WS₂ under amorphous HfO₂ (at H194), from the valence edge of monolayer WS₂", "HSE06": 3.46, "HISS": 3.61, "r²SCAN": 2.93}], "agreement": {"margin": 0.05, "all methods": {"on_each_member's_sign": {"agree": 2, "disagree": 0}, "on_each_pair's_order": {"agree": 1, "disagree": 0}}, "HISS against HSE06": {"on_each_member's_sign": {"agree": 2, "disagree": 0}, "on_each_pair's_order": {"agree": 1, "disagree": 0}, "mean_difference": 0.16, "mean_absolute_difference_as_percent_of_the_mean_size": 4.3, "mean_absolute_difference_in_changes_between_members_as_percent_of_their_mean_size": 4.5}, "r²SCAN against HSE06": {"on_each_member's_sign": {"agree": 2, "disagree": 0}, "on_each_pair's_order": {"agree": 1, "disagree": 0}, "mean_difference": -0.565, "mean_absolute_difference_as_percent_of_the_mean_size": 15.4, "mean_absolute_difference_in_changes_between_members_as_percent_of_their_mean_size": 15.9}}}]}